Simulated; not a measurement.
{"title": "HCl splitting its H–Cl bond, from starts over TiCl and O, on bare tetragonal SrTiO₃(001), TiO₂-ended (after 1 HCl)", "sort": "a cation's further halogenation", "process": "chemical etching, by neutral molecules or atoms in a vacuum, with no ions, light or solvent", "equation": "*TiCl + HCl(g) → *TiCl–Cl + H (on 1 O)", "notation": "A star marks an atom that is bound to the rest of the solid, a dot a dangling bond, and (g) one molecule or atom in the gas. A cation is written with every halogen that touches it, shared ones included, and without its other anions, so that isn't its valence.", "surface": "bare tetragonal SrTiO₃(001), TiO₂-ended. The surface had already been through *Ti + *O + HCl(g) → *Ti–Cl + *O–H. Each earlier step gave the lowest such product that a search found, whatever its barrier.", "molecules": ["HCl, hydrogen chloride"], "series": [{"series": "A molecule parts over two of the surface's atoms (the etchant: HCl; the proton's relay: none; the earlier steps: 1 × HCl on one cation; the atoms to which its halves are drawn: a cation and O)", "what_changes": "the surface and its site", "here": "bare tetragonal SrTiO₃(001), TiO₂-ended; Ti and O"}, {"series": "A molecule parts over two of the surface's atoms (the etchant: HCl; the proton's relay: none; the surface: bare tetragonal SrTiO₃(001), TiO₂-ended; the atoms to which its halves are drawn: Ti and O; the earlier steps' gas: HCl)", "what_changes": "the number of earlier steps on that atom", "here": "1"}, {"series": "A molecule parts over two of the surface's atoms (the etchant: HX; the proton's relay: none; the surface: bare tetragonal SrTiO₃(001), TiO₂-ended; the earlier steps: 1 × HX on one Ti; the atoms to which its halves are drawn: Ti and O)", "what_changes": "the halogen X", "here": "Cl"}], "method": {"slab": "The slab was cut from the bulk crystal, with 5 planes, of which the lowest 2 are held. Its back is bare and relaxed. For this record DFT relaxed all but the 40 held atoms of the slab's 106 (Sr₁₆Ti₂₄HO₆₄Cl), in a periodic cell of 11.00 by 11.00 Å at 90° (1.21 nm²) that is 25 Å high.", "dft": "Plane-wave PAW DFT, with a cutoff of 540 eV (around which the plane waves fade out), a 2×2 mesh of k-points shifted from Γ by 0.5 and 0.5 of a step, Gaussian smearing of 0.01 eV and a dipole correction. Each gas is one molecule in a box, at the same cutoff. Structures were converged on r²SCAN+rVV10's own forces, to 0.03 eV/Å unless a doubt says otherwise, by our optimiser, in which a learned potential only chooses the next point. Each energy is then a single point with a search for lower electronic states, magnetic ones included. The values in HSE06-D3(BJ), rev-vdW-DF2, RPBE and ωB97M-V are such single points on r²SCAN+rVV10's structures, and not those methods' own minima or saddles. RPBE has no dispersion term, so can put a state that dispersion binds, as it does a large adsorbed molecule, far too high.", "search": "Paths were searched with the potential PET-MAD (PET-MAD-S 1.6, learned from r²SCAN without spin), with D3(BJ) added. From 4 choices of reacting atoms it relaxed 320 poses with the bonds half made, tried to climb from 38 of them to saddles, and drove the bonds from 78 other starts, and found 2 paths, repeats included. One of the lowest paths was then tried in DFT. Each saddle has a negative curvature in DFT, and was followed down on both sides. A lower path, or another reaction altogether, may exist. Any barrier between the gas and the path's start wasn't searched for in DFT. Beside those counts, a second search from 34 new starts, with another learned potential, offered DFT no further path.", "zero_point_terms": "They are harmonic, from the vibrations of 13 atoms at and around the reacting bonds, with all the others held.", "warnings": "The optimiser's points go through the program's interface for dynamics, which can warn of a trajectory's energy whenever the search jumps to an unrelated structure. A real change of electronic state at a given structure shows against its single point, and is then listed as a doubt."}, "known_errors": ["This sort of step hasn't been checked against measurements. Where 17 saddles from the same search were set against experiments, mostly for small molecules on silicon and metals, r²SCAN+rVV10's energy from the gas was off by 0.38 eV on average (70% of their mean size), and too low in 16.", "In a random 44 steps with a whole barrier, a harder search from another seed moved that by a mean 0.04 eV (3%), and lowered no highest saddle by over 0.05 eV, but in two it found only a barrier 0.3 or 0.5 eV (5 or 48%) higher. Of eight with a partial or stray path, it lowered one by 1.05 eV (75% of those barriers' mean). Of 11 with no barrier, it gave a saddle in one. ", "Energies are electronic ones, extrapolated to no smearing, with no zero-point, thermal or entropy terms and no spin–orbit coupling. They hold for this slab and coverage, and the slab's size wasn't varied for this case.", "A surface that earlier steps prepared may not be in its lowest form. "], "doubts": ["This slab is the plain cut of the crystal's low-temperature form, and leaves out any reconstruction of the real face.", "Some of these results are doubtful; see the notes after them."], "reacting_bonds": {"mechanism_searched": "The molecule's Cl goes to Ti. Its H is drawn towards O, but may end elsewhere.", "site_and_mechanism": "over two bonded atoms", "bonds_to_form": ["Ti81–Cl107"], "bonds_to_break": ["Cl107–H108"], "pairs_that_the_search_drew_together": ["O93–H108"], "bonds_free_to_break_or_stay": ["Ti81–O93"]}, "outcome": "One saddle was found on the path. The reacting atom loses a halogen on the way, so the path doesn't end in the named product.", "values": [{"quantity": "barrier, for a later part of the step, on a path to another product", "definition": "The energy of the saddle less that of the path's start.", "eV": {"r²SCAN+rVV10": 0.46, "HSE06-D3(BJ)": 0.46, "rev-vdW-DF2": 0.41, "RPBE": 0.28, "ωB97M-V": 0.32}, "agreement": "The slab's 4 methods with dispersion span 0.14 eV, or 30% of r²SCAN+rVV10's value.", "zero_point_term_to_add_eV": {"r²SCAN+rVV10": 0.02}}, {"quantity": "saddle's energy from the gas, for a later part of the step, on a path to another product", "definition": "The energy of the saddle less that of the reactants apart. It's negative where the saddle lies below the gas's level.", "eV": {"r²SCAN+rVV10": -0.45, "HSE06-D3(BJ)": -0.47, "rev-vdW-DF2": -0.39, "RPBE": -0.04, "ωB97M-V": -0.44}, "agreement": "The slab's 4 methods with dispersion agree on the sign, and span 0.08 eV, or 18% of r²SCAN+rVV10's value. RPBE, without dispersion, has the same sign as r²SCAN+rVV10.", "zero_point_term_to_add_eV": {"r²SCAN+rVV10": 0.04}}, {"quantity": "reverse barrier, for a part of the step, with further reactions", "definition": "The energy of the saddle less that of the path's end. It isn't that of the equation as written, since other bonds have changed too (in the path's end, Ti81–Cl105 parted).", "eV": {"r²SCAN+rVV10": 1.23, "HSE06-D3(BJ)": 1.28, "rev-vdW-DF2": 1.09, "RPBE": 1.02, "ωB97M-V": 1.24}, "agreement": "The slab's 4 methods with dispersion span 0.19 eV, or 15% of r²SCAN+rVV10's value.", "zero_point_term_to_add_eV": {"r²SCAN+rVV10": -0.12}}, {"quantity": "adsorption energy", "definition": "The energy of the path's start less that of the reactants apart. It's negative where the gas binds, before it reacts. Only places near the reacting sites were searched.", "eV": {"r²SCAN+rVV10": -0.91, "HSE06-D3(BJ)": -0.93, "rev-vdW-DF2": -0.81, "RPBE": -0.31, "ωB97M-V": -0.76}, "agreement": "The slab's 4 methods with dispersion agree on the sign, and span 0.17 eV, or 19% of r²SCAN+rVV10's value. RPBE, without dispersion, has the same sign as r²SCAN+rVV10.", "zero_point_term_to_add_eV": {"r²SCAN+rVV10": 0.02}}, {"quantity": "reaction energy, with further reactions", "definition": "The energy of the path's end less that of the reactants apart. It's negative where the step releases energy. The product is the minimum in which this path ends, and may not be the lowest. It isn't that of the equation as written, since other bonds have changed too (in the path's end, Ti81–Cl105 parted).", "eV": {"r²SCAN+rVV10": -1.68, "HSE06-D3(BJ)": -1.75, "rev-vdW-DF2": -1.49, "RPBE": -1.06, "ωB97M-V": -1.68}, "agreement": "The slab's 4 methods with dispersion agree on the sign, and span 0.26 eV, or 15% of r²SCAN+rVV10's value. RPBE, without dispersion, has the same sign as r²SCAN+rVV10.", "zero_point_term_to_add_eV": {"r²SCAN+rVV10": 0.16}}], "states": {"about": "All of these are r²SCAN+rVV10's, unless a key names another method. An atom's number is its place in the cell, and a bonded neighbour is any atom within about 1.3 times the sum of the covalent radii, which at a saddle can be a mere contact. Energies count from the surface before the step, with any arriving gas far away. An imaginary wavenumber is from DFT's curvature along a direction that the optimiser's model gave, so its size is a lower limit. Stiff vibrations are the harmonic ones above 1300 cm⁻¹, of the atoms around the reacting bonds alone. A slab's gap and edges are those of the whole thin slab at its k-points, surface states and underside included, so they aren't the material's own. Those points omit Γ, so they can overstate even the slab's gap, and serve only to compare states. Where a molecule has no bound empty level, its LUMO is a state of its box. The dipole is the whole cell's, and is positive where its positive end is on top.", "in_order": [{"state": "the surface before the step", "is": "a minimum", "lengths_Å": {"Ti81–O93": 2.12}, "stiff_vibrations_per_cm": [3703], "bonded_neighbours_Å": {"Ti81": "O89 1.82, O97 1.83, O93 2.12, O77 2.19, O101 2.20, Cl105 2.27", "O93": "Ti88 1.82, Ti81 2.12, Sr71 2.59, Sr66 2.66"}, "bader_charges_e": {"Ti81": 2.28, "O93": -1.23}, "gap_eV": {"r²SCAN+rVV10": 1.86, "HSE06-D3(BJ)": 3.02}, "band_edges_from_the_vacuum_eV": {"r²SCAN+rVV10": {"highest_filled": -6.26, "lowest_empty": -4.4}, "HSE06-D3(BJ)": {"highest_filled": -6.96, "lowest_empty": -3.94}}, "dipole_e_Å": -0.41}, {"state": "the arriving gas", "is": "a molecule of HCl", "lengths_Å": {"Cl107–H108": 1.28}, "stiff_vibrations_per_cm": [2974], "bonded_neighbours_Å": {"Cl107": "H108 1.28", "H108": "Cl107 1.28"}, "bader_charges_e": {"Cl107": -0.29, "H108": 0.29}, "homo_lumo_gap_eV": {"r²SCAN+rVV10": 7.77, "HSE06-D3(BJ)": 8.29}}, {"state": "the path's start", "is": "a minimum", "energy_eV": -0.91, "lengths_Å": {"Ti81–Cl107": 2.55, "Cl107–H108": 1.45, "O93–H108": 4.54, "Ti81–O93": 2.08}, "stiff_vibrations_per_cm": [3700], "bonded_neighbours_Å": {"Ti81": "O89 1.79, O97 1.82, O77 1.97, O93 2.08, O101 2.17, Cl107 2.55", "O93": "Ti88 1.83, Ti81 2.08, Sr71 2.68, Sr66 2.76", "Cl107": "H108 1.45, Ti81 2.55", "H108": "Cl107 1.45"}, "bader_charges_e": {"Ti81": 2.29, "O93": -1.25, "Cl107": -0.51, "H108": 0.42, "sum over the atoms from the gas": -0.09}, "gap_eV": {"r²SCAN+rVV10": 1.86, "HSE06-D3(BJ)": 3.02}, "dipole_e_Å": -0.39, "other_bonds_since_the_reactants": "Ti85–Cl105 formed, and Ti81–Cl105 parted"}, {"state": "the saddle", "is": "a saddle", "energy_eV": -0.45, "lengths_Å": {"Ti81–Cl107": 2.73, "Cl107–H108": 1.28, "O93–H108": 3.66, "Ti81–O93": 2.09}, "angles_deg": {"H108–Cl107–Ti81": 92, "O93–Ti81–Cl107": 88}, "imaginary_wavenumber_per_cm": 148, "stiff_vibrations_per_cm": [2932, 3689], "bonded_neighbours_Å": {"Ti81": "O89 1.79, O97 1.83, O77 1.90, O93 2.09, O101 2.14, Cl107 2.73", "O93": "Ti88 1.83, Ti81 2.09, Sr71 2.66, Sr66 2.74", "Cl107": "H108 1.28, Ti81 2.73", "H108": "Cl107 1.28"}, "bader_charges_e": {"Ti81": 2.27, "O93": -1.25, "Cl107": -0.28, "H108": 0.32, "sum over the atoms from the gas": 0.04}, "gap_eV": {"r²SCAN+rVV10": 1.86, "HSE06-D3(BJ)": 3.02}, "dipole_e_Å": -0.23, "other_bonds_since_the_reactants": "Ti85–Cl105 formed, and Ti81–Cl105 parted"}, {"state": "the path's end", "is": "a minimum", "energy_eV": -1.68, "lengths_Å": {"Ti81–Cl107": 2.26, "Cl107–H108": 2.87, "O93–H108": 0.97, "Ti81–O93": 2.26}, "stiff_vibrations_per_cm": [3706, 3709], "bonded_neighbours_Å": {"Ti81": "O89 1.77, O97 1.85, O101 2.13, O77 2.16, O93 2.26, Cl107 2.26", "O93": "H108 0.97, Ti88 2.05, Ti81 2.26, Sr71 2.72, Sr66 3.12", "Cl107": "Ti81 2.26", "H108": "O93 0.97"}, "bader_charges_e": {"Ti81": 2.27, "O93": -1.3, "Cl107": -0.61, "H108": 0.59, "sum over the atoms from the gas": -0.02}, "gap_eV": {"r²SCAN+rVV10": 1.85, "HSE06-D3(BJ)": 3.0}, "dipole_e_Å": -0.65, "other_bonds_since_the_reactants": "Ti85–Cl105 formed, and Ti81–Cl105 parted"}]}, "structures": {"about": "Positions in Å of the reacting groups and the atoms that hold them, with the vacuum along +z. The minima and saddles are r²SCAN+rVV10's. The slab is periodic in its plane, so two bonded atoms may be printed a cell apart.", "the path's start": "Sr66 2.73 5.48 11.89; Sr71 5.48 2.73 11.92; O77 2.74 2.88 11.86; Ti81 2.80 2.57 13.80; Ti88 5.41 5.49 13.70; O89 1.40 1.46 13.63; O93 4.19 4.12 13.81; O97 4.15 1.35 13.66; O101 1.51 4.29 14.08; Cl107 2.64 2.30 16.34; H108 1.55 1.35 16.26", "the saddle": "Sr66 2.74 5.49 11.87; Sr71 5.48 2.74 11.93; O77 2.72 2.85 11.88; Ti81 2.78 2.59 13.76; Ti88 5.42 5.50 13.70; O89 1.39 1.47 13.70; O93 4.19 4.14 13.77; O97 4.14 1.37 13.77; O101 1.52 4.28 14.17; Cl107 2.88 2.58 16.49; H108 3.83 1.72 16.49", "the path's end": "Sr66 2.73 5.48 11.88; Sr71 5.46 2.73 11.90; O77 2.77 2.87 11.88; Ti81 2.72 2.47 14.00; Ti88 5.55 5.65 13.70; O89 1.35 1.40 13.67; O93 4.39 3.99 14.06; O97 4.12 1.31 13.67; O101 1.61 4.29 13.99; Cl107 2.81 2.49 16.26; H108 4.96 3.43 14.61"}, "notes_on_the_results": {"doubts": ["By the path's end, Ti81–Cl105 parted too. The search didn't ask for that, and the energies include it.", "By the path's start Cl105 has already moved by over 1 Å, with Ti85–Cl105 formed, and Ti81–Cl105 parted. No saddle was located for that, and one may lie higher.", "At the saddle none of the step's own bonds is clearly forming or breaking: each is either well beyond a bond's length or little changed by the unstable mode, in which H108 moves most. So it's either a very loose saddle or that of another motion on the way, such as a group's turning. Values that rest on it are this path's, and a better path may lie lower."]}, "run_times": ["search for the lowest product with the learned potential PET-MAD and D3(BJ), 3 runs (106 to 108 atoms): 450 to 586 s each on 16 vCPUs (AMD EPYC, Intel Xeon).", "r²SCAN+rVV10 relaxation, with the learned potential PET-MAD choosing the steps, 11 runs (104 to 108 atoms): 68 to 620 s each on 16 vCPUs (AMD EPYC, Intel Xeon).", "r²SCAN+rVV10 single point, with a search for lower electronic states, 14 runs (104 to 108 atoms): 168 to 853 s each on 16 vCPUs (AMD EPYC, Intel Xeon).", "r²SCAN+rVV10 relaxation of a molecule in the DFT code, with the learned potential PET-MAD choosing the steps (2 atoms): 11 s on 8 vCPUs (AMD EPYC).", "r²SCAN+rVV10 single point of a molecule in the DFT code, with a search for lower electronic states (2 atoms): 15 s on 8 vCPUs (AMD EPYC).", "relaxations with the learned potential PET-MAD and D3(BJ) (106 atoms): 337 s on 8 vCPUs (AMD EPYC).", "search for the step's paths with the learned potential PET-MAD and D3(BJ), 2 runs (108 atoms): 7,728 to 13,582 s each on 16 vCPUs (AMD EPYC).", "starts for a second search with the learned potential PET-MAD and D3(BJ), 2 runs (108 atoms): 415 to 466 s each on 8 vCPUs (AMD EPYC).", "searches for saddles and their ends with a learned potential, and not DFT, 2 runs (108 atoms): 115 to 166 s each on one shared H100.", "single points on a second search's paths with the learned potential PET-MAD and D3(BJ) (108 atoms): 72 s on 4 vCPUs (Intel Xeon).", "r²SCAN+rVV10 search for saddles and their ends in the DFT code, with the learned potential PET-MAD choosing the steps, 2 runs (108 atoms): 1,167 to 15,420 s each on 16 vCPUs (Intel Xeon).", "rev-vdW-DF2 single point of a molecule in the DFT code, with a search for lower electronic states (2 atoms): 12 s on 8 vCPUs (AMD EPYC).", "RPBE single point of a molecule in the DFT code, with a search for lower electronic states (2 atoms): 6 s on 8 vCPUs (AMD EPYC).", "HSE06-D3(BJ) single point of a molecule in the DFT code, with a search for lower electronic states (2 atoms): 14 s on 8 vCPUs (AMD EPYC).", "ωB97M-V single point of a molecule in the DFT code, with a search for lower electronic states (2 atoms): 33 s on 8 vCPUs (AMD EPYC).", "rev-vdW-DF2 single point, with a search for lower electronic states, 3 runs (106 to 108 atoms): 102 to 150 s each on 16 vCPUs (AMD EPYC, Intel Xeon 6975P-C).", "RPBE single point, with a search for lower electronic states, 3 runs (106 to 108 atoms): 94 to 158 s each on 16 vCPUs (AMD EPYC, AMD EPYC 9755, Intel Xeon 6975P-C).", "HSE06-D3(BJ) single point, with a search for lower electronic states, 3 runs (106 to 108 atoms): 31 to 35 s each on one H100.", "ωB97M-V single point, with a search for lower electronic states, 3 runs (106 to 108 atoms): 74 to 79 s each on one H100.", "r²SCAN+rVV10 force constants by finite differences in the DFT code, 7 runs (106 to 108 atoms): 1,206 to 2,355 s each on 16 vCPUs (AMD EPYC, AMD EPYC 9755, Intel Xeon).", "r²SCAN+rVV10 force constants by finite differences in the DFT code (2 atoms): 27 s on 8 vCPUs (AMD EPYC).", "rev-vdW-DF2 single points on 3 structures in the DFT code, with a search for lower electronic states (108 atoms): 583 s on 16 vCPUs (Intel Xeon).", "RPBE single points on 3 structures in the DFT code, with a search for lower electronic states (108 atoms): 284 s on 16 vCPUs (AMD EPYC).", "HSE06-D3(BJ) single points on 3 structures in the DFT code, with a search for lower electronic states (108 atoms): 121 s on one H100.", "ωB97M-V single points on 3 structures in the DFT code, with a search for lower electronic states (108 atoms): 265 s on one H100."]}